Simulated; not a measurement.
{"material": "amorphous Hf₂Lu₂O₇ on 4H-SiC", "family": "amorphous insulators on GaN and silicon carbide", "design": {"channel": "4H-SiC", "host": "Hf", "guest": "Lu", "share": 0.5, "nitrogen": 0}, "what": "one cell of amorphous Hf₂Lu₂O₇", "formula": "Hf18Lu18O63", "method": "Quenched from the melt with the learned potential PET-MAD, which also gave the vibrations, and relaxed with its cell in r²SCAN (our DFT code). The gap with vibrations is from one snapshot, so its difference from the gap at rest is noisy. A gap is at Γ. It passes over one filled level for every 20 anions, and up to as many empty ones that are spread over fewer than ten atoms. The optical permittivity is from r²SCAN in VASP.", "check_against_measurements": {"summary": "Barriers for holes were compared with 18 photoemission values from three groups, mostly of simple oxides on GaN. A change of insulator within one group's values was 0.63 eV off, against 1.03 eV for predicting no change, but among the metal oxides alone it was hardly better than predicting no change. Barriers for electrons failed the same check (1.6 eV off, no better than no change), and oxynitrides, the interface's own dipole and the other properties are unchecked.", "properties": {"barrier for holes": {"bar": "missed, with an error in a change of 0.63 eV, where 0.5 was allowed and predicting no change gives 1.03", "least_change_taken_as_resolved": "0.65 eV"}}, "failed": {"barrier for electrons": "an error in a change of 1.63 eV, against a bar of 0.50 and 1.60 for predicting no change"}}, "known_limit": "Against 12 measured cases on GaN and SiC, ten of this method's conduction edges were within about 0.8 eV, as often high as low. MgO's was about 3 eV too low, and that of an oxide of Al and Ti 1.5 eV too high. So a change in the barrier for electrons between insulators was no better than predicting none.", "caveats": ["By our own rule, a cell is partly crystallised if its cations' strongest Bragg peak is over half a perfect crystal's. Glassy ones have 0.15 to 0.4 of it, and some lie between.", "The hybrid's gaps of these glasses can miss those of real films by about 2 eV either way. Silica's is 9.9 eV against a measured 8.9 (Afanas'ev and Stesmans, 2000), and MgO's barriers on GaN are 2.3 eV for holes and 0.1 for electrons, against a measured 1.2 and 2.8 (Supardan and colleagues, 2019)."], "quench_ps": 14.1, "partly_crystallised": false, "density_g_cm3": 8.856, "optical_permittivity_zz": 3.8, "gap_ev": {"r2scan": 4.28, "hse06": 5.421, "dielectric_dependent_pbe0": 6.283, "dielectric_dependent_pbe0_with_vibrations": 5.995}, "cations": {"Hf": {"anions_around": 5.944, "median_bond_angstrom": 2.077}, "Lu": {"anions_around": 6.333, "median_bond_angstrom": 2.243}}, "largest_force_left_ev_angstrom": 0.017, "structure_from_learned_potential": {"lattice_angstrom": [[11.169, 0.0, 0.0], [0.0, 11.169, 0.0], [0.0, 0.0, 11.169]], "sites_fractional": [["Hf", 0.0442, 0.2517, 0.3017], ["Hf", 0.5744, 0.7905, 0.9684], ["Hf", 0.3192, 0.0159, 0.9497], ["Lu", 0.2635, 0.4922, 0.3835], ["Lu", 0.9056, 0.5719, 0.3434], ["O", 0.9058, 0.363, 0.3495], ["O", 0.3053, 0.4336, 0.5828], ["Hf", 0.642, 0.57, 0.8037], ["O", 0.3715, 0.3471, 0.999], ["O", 0.3132, 0.6325, 0.237], ["O", 0.2604, 0.4169, 0.1916], ["O", 0.1326, 0.8688, 0.2837], ["O", 0.2144, 0.1741, 0.6061], ["Hf", 0.4826, 0.3709, 0.5722], ["O", 0.724, 0.1992, 0.3879], ["O", 0.4682, 0.1118, 0.322], ["O", 0.5227, 0.5452, 0.6505], ["O", 0.1482, 0.3281, 0.4336], ["Lu", 0.188, 0.726, 0.8808], ["O", 0.9055, 0.0688, 0.0767], ["Lu", 0.5466, 0.267, 0.024], ["O", 0.6731, 0.9106, 0.0838], ["Hf", 0.6664, 0.8507, 0.6886], ["O", 0.6216, 0.416, 0.4487], ["Lu", 0.4405, 0.5405, 0.1134], ["O", 0.6577, 0.948, 0.3109], ["Lu", 0.65, 0.6041, 0.5091], ["Lu", 0.5276, 0.1448, 0.7245], ["O", 0.0892, 0.5495, 0.3007], ["O", 0.5434, 0.7858, 0.5578], ["O", 0.8394, 0.8997, 0.652], ["O", 0.0686, 0.2663, 0.1221], ["O", 0.4483, 0.3268, 0.7526], ["O", 0.573, 0.697, 0.1258], ["O", 0.8537, 0.0909, 0.829], ["Lu", 0.9031, 0.6596, 0.9919], ["Lu", 0.2938, 0.7892, 0.3419], ["O", 0.4039, 0.3533, 0.3953], ["O", 0.779, 0.4555, 0.8131], ["O", 0.649, 0.206, 0.875], ["Lu", 0.9936, 0.8874, 0.4037], ["O", 0.2069, 0.1522, 0.9734], ["O", 0.5539, 0.3945, 0.1622], ["O", 0.275, 0.5761, 0.991], ["Hf", 0.7864, 0.2747, 0.7814], ["Hf", 0.15, 0.5602, 0.1319], ["Lu", 0.0422, 0.8939, 0.1155], ["O", 0.2996, 0.6029, 0.7669], ["Hf", 0.3526, 0.4465, 0.8477], ["O", 0.9659, 0.1008, 0.3459], ["O", 0.9456, 0.2983, 0.8632], ["Hf", 0.2548, 0.2527, 0.1158], ["O", 0.6117, 0.0059, 0.6228], ["O", 0.7369, 0.6735, 0.6704], ["O", 0.9742, 0.7097, 0.4687], ["O", 0.0679, 0.9682, 0.5617], ["O", 0.4714, 0.192, 0.55], ["Lu", 0.3122, 0.1728, 0.4314], ["Lu", 0.5198, 0.9695, 0.4562], ["Lu", 0.0227, 0.1569, 0.9474], ["O", 0.0161, 0.6543, 0.816], ["O", 0.8225, 0.5105, 0.5164], ["O", 0.0262, 0.4623, 0.6487], ["O", 0.7297, 0.6943, 0.3731], ["O", 0.6396, 0.1499, 0.1521], ["Hf", 0.7227, 0.7785, 0.2236], ["Lu", 0.9283, 0.6319, 0.6322], ["Hf", 0.7942, 0.9815, 0.9605], ["O", 0.083, 0.0479, 0.7796], ["O", 0.4408, 0.8819, 0.2879], ["O", 0.1873, 0.9032, 0.975], ["O", 0.4429, 0.9034, 0.0249], ["O", 0.9068, 0.8531, 0.9692], ["O", 0.8848, 0.2148, 0.6199], ["O", 0.3677, 0.0482, 0.7825], ["O", 0.3265, 0.9754, 0.5037], ["O", 0.7198, 0.681, 0.9228], ["O", 0.8785, 0.8858, 0.245], ["Hf", 0.3894, 0.7039, 0.6505], ["Hf", 0.2249, 0.9976, 0.6556], ["Hf", 0.5182, 0.0025, 0.1799], ["Lu", 0.5668, 0.2799, 0.3114], ["O", 0.8428, 0.6538, 0.1719], ["O", 0.1922, 0.3679, 0.8045], ["O", 0.0155, 0.5007, 0.0288], ["O", 0.0828, 0.7176, 0.0662], ["O", 0.4102, 0.1265, 0.0782], ["O", 0.5268, 0.7416, 0.7944], ["Hf", 0.7897, 0.3253, 0.4931], ["Hf", 0.9417, 0.0443, 0.6701], ["O", 0.2696, 0.8276, 0.7191], ["Hf", 0.1606, 0.3455, 0.6205], ["O", 0.2166, 0.1659, 0.268], ["Lu", 0.0334, 0.4587, 0.8451], ["Lu", 0.7957, 0.0735, 0.2542], ["O", 0.668, 0.3015, 0.6438], ["O", 0.3192, 0.6663, 0.4898], ["O", 0.6551, 0.923, 0.8554], ["O", 0.5153, 0.5196, 0.9214]]}, "structure_after_r2scan": {"lattice_angstrom": [[11.111, 0.268, -0.083], [0.268, 11.043, -0.05], [-0.083, -0.05, 11.271]], "sites_fractional": [["Hf", 0.0467, 0.2466, 0.2979], ["Hf", 0.571, 0.7956, 0.9649], ["Hf", 0.3122, 0.0245, 0.943], ["Lu", 0.2613, 0.4961, 0.3836], ["Lu", 0.9021, 0.5673, 0.3417], ["O", 0.9051, 0.36, 0.3504], ["O", 0.305, 0.4365, 0.5832], ["Hf", 0.6453, 0.5623, 0.8053], ["O", 0.3694, 0.3562, 0.0041], ["O", 0.3196, 0.6317, 0.243], ["O", 0.2515, 0.4176, 0.1932], ["O", 0.1333, 0.8602, 0.2837], ["O", 0.2153, 0.1755, 0.6043], ["Hf", 0.4843, 0.367, 0.5768], ["O", 0.7269, 0.1997, 0.3899], ["O", 0.4707, 0.1163, 0.3203], ["O", 0.5224, 0.5427, 0.6532], ["O", 0.1502, 0.3286, 0.4312], ["Lu", 0.1835, 0.7303, 0.8797], ["O", 0.8976, 0.0757, 0.0825], ["Lu", 0.5468, 0.2735, 0.0218], ["O", 0.6622, 0.91, 0.0835], ["Hf", 0.67, 0.846, 0.6946], ["O", 0.6199, 0.4133, 0.4536], ["Lu", 0.4461, 0.5497, 0.1115], ["O", 0.6592, 0.9487, 0.3118], ["Lu", 0.6457, 0.6032, 0.5097], ["Lu", 0.5312, 0.1347, 0.7301], ["O", 0.0873, 0.5608, 0.2967], ["O", 0.5439, 0.7886, 0.5628], ["O", 0.8499, 0.8735, 0.6612], ["O", 0.0652, 0.2552, 0.12], ["O", 0.4506, 0.3212, 0.7565], ["O", 0.5744, 0.6963, 0.117], ["O", 0.8575, 0.0775, 0.829], ["Lu", 0.9025, 0.6709, 0.9886], ["Lu", 0.3027, 0.7957, 0.3477], ["O", 0.4048, 0.3525, 0.3991], ["O", 0.7914, 0.4485, 0.819], ["O", 0.66, 0.1948, 0.8821], ["Lu", 0.9959, 0.8805, 0.4026], ["O", 0.2132, 0.1781, 0.9531], ["O", 0.5573, 0.3966, 0.164], ["O", 0.2822, 0.5893, 0.9946], ["Hf", 0.7926, 0.2648, 0.7819], ["Hf", 0.1522, 0.5717, 0.1322], ["Lu", 0.0301, 0.9013, 0.122], ["O", 0.3023, 0.6072, 0.7704], ["Hf", 0.3524, 0.4471, 0.8501], ["O", 0.9739, 0.0954, 0.3394], ["O", 0.9565, 0.28, 0.8577], ["Hf", 0.2515, 0.2569, 0.1119], ["O", 0.6303, 0.0047, 0.6199], ["O", 0.7336, 0.6648, 0.6729], ["O", 0.9654, 0.706, 0.4666], ["O", 0.0697, 0.9617, 0.5585], ["O", 0.4742, 0.1842, 0.5541], ["Lu", 0.3126, 0.1777, 0.43], ["Lu", 0.5282, 0.9741, 0.4571], ["Lu", 0.031, 0.1349, 0.9485], ["O", 0.0151, 0.6563, 0.8166], ["O", 0.8209, 0.5097, 0.5158], ["O", 0.0182, 0.4604, 0.6477], ["O", 0.7136, 0.6809, 0.3621], ["O", 0.641, 0.1446, 0.1444], ["Hf", 0.7181, 0.777, 0.2214], ["Lu", 0.9247, 0.64, 0.6329], ["Hf", 0.7728, 0.0067, 0.9692], ["O", 0.0893, 0.0394, 0.7728], ["O", 0.4479, 0.8805, 0.2846], ["O", 0.1637, 0.9417, 0.9842], ["O", 0.4294, 0.9012, 0.0228], ["O", 0.8854, 0.8655, 0.9787], ["O", 0.8827, 0.2011, 0.6208], ["O", 0.371, 0.0448, 0.7785], ["O", 0.3297, 0.9711, 0.4967], ["O", 0.7189, 0.68, 0.9183], ["O", 0.8751, 0.8832, 0.25], ["Hf", 0.3908, 0.7038, 0.655], ["Hf", 0.2285, 0.9982, 0.6481], ["Hf", 0.5127, 0.0035, 0.1788], ["Lu", 0.5664, 0.2836, 0.312], ["O", 0.8469, 0.6558, 0.1691], ["O", 0.1932, 0.3797, 0.8004], ["O", 0.0254, 0.5055, 0.026], ["O", 0.0838, 0.7297, 0.0562], ["O", 0.4079, 0.1293, 0.0723], ["O", 0.5264, 0.74, 0.7944], ["Hf", 0.7924, 0.3245, 0.4968], ["Hf", 0.9418, 0.027, 0.6732], ["O", 0.269, 0.8314, 0.7261], ["Hf", 0.1625, 0.3505, 0.6202], ["O", 0.2237, 0.1655, 0.2632], ["Lu", 0.0203, 0.4516, 0.8451], ["Lu", 0.7954, 0.0729, 0.2578], ["O", 0.6699, 0.3054, 0.6497], ["O", 0.3214, 0.6688, 0.493], ["O", 0.6441, 0.9319, 0.8544], ["O", 0.5251, 0.5048, 0.921]]}, "run_times": ["r²SCAN and HSE06 on the channel's crystal in our DFT code (8 atoms): 8 s on 16 vCPUs (Intel Xeon).", "melt, quench and vibrations of the glass with PET-MAD, 6 runs (99 atoms): 1,200 to 2,535 s each on 4 vCPUs (AMD EPYC, Intel Xeon).", "r²SCAN relaxation of the glass in our DFT code, 6 runs (99 atoms): 207 to 644 s each on 16 vCPUs (AMD EPYC, Intel Xeon).", "levels of the glass in our DFT code, once with HSE06 and twice with dielectric-dependent PBE0, 6 runs (99 atoms): 538 to 1,775 s each on 16 vCPUs (AMD EPYC, Intel Xeon).", "melt and quench of the insulator on the channel with PET-MAD, 10 runs (268 atoms): 843 to 1,823 s each on 16 vCPUs (AMD EPYC, Intel Xeon).", "r²SCAN relaxation of the stack in our DFT code, 10 runs (364 atoms): 290 to 634 s each on 16 vCPUs (Intel Xeon)."]}